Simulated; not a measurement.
{"material": "amorphous Zn₃₂Al₂₅In₂₅Zr₁₈ oxide", "nominal_atomic_percent": {"Al": 10.29, "In": 10.29, "O": 58.85, "Zn": 13.17, "Zr": 7.41}, "how_its_cells_were_made": "The learned potential PET-MAD-S 1.6 cooled 6 melts of about 99 atoms (starting temperature 3100 to 3700 K) at 69 to 81 K/ps, with its pressure corrected to DFT's, to 45% of their starting temperature, and then to 300 K in a few ps. VASP, in r²SCAN+rVV10 without spin, then relaxed each glass's atoms and volume at 0 K. Springs kept the hot anions from pairing. So fast a quench leaves more disorder than a real glass has, and the composition may really crystallise or unmix.", "cell": "Number 3 of 6. One cell's values scatter about the glass's.", "atoms_in_the_cell": {"Al": 10, "In": 10, "O": 57, "Zn": 13, "Zr": 7}, "structure": {"method": "A learned potential's quench, last relaxed in r²SCAN+rVV10 by our DFT code.", "cubic_cell_side_angstrom": 10.628, "positions_angstrom": {"Al": [[2.55, 0.51, 7.78], [2.95, 9.17, 9.52], [5.7, 5.06, 6.63], [0.84, 10.23, 5.41], [7.21, 6.15, 4.55], [1.67, 9.4, 2.44], [5.31, 9.96, 7.86], [5.27, 5.54, 2.11], [8.02, 1.26, 8.74], [7.94, 0.81, 1.5]], "In": [[9.81, 7.94, 4.86], [7.53, 7.33, 7.24], [0.0, 2.24, 3.47], [5.23, 1.16, 10.25], [5.17, 6.9, 9.59], [3.8, 7.32, 6.45], [9.05, 3.38, 0.92], [3.33, 3.85, 4.63], [3.86, 3.2, 8.24], [10.27, 4.83, 5.29]], "O": [[10.41, 4.19, 7.34], [0.39, 8.83, 6.37], [0.75, 9.88, 1.05], [5.65, 2.91, 9.23], [6.5, 8.05, 0.57], [6.73, 4.47, 5.2], [9.52, 7.29, 1.38], [5.59, 9.58, 3.56], [10.44, 1.07, 5.45], [1.64, 10.31, 9.11], [9.11, 3.32, 4.45], [6.09, 8.34, 8.41], [8.75, 10.1, 0.35], [4.55, 3.69, 6.36], [0.44, 2.58, 10.34], [0.12, 6.32, 3.94], [1.81, 7.67, 2.25], [8.71, 6.24, 5.75], [4.43, 5.88, 7.84], [4.17, 9.89, 10.57], [8.33, 9.09, 6.19], [7.13, 1.29, 4.81], [3.23, 7.55, 10.09], [2.41, 5.13, 1.64], [8.32, 10.29, 2.94], [9.74, 1.44, 1.71], [4.5, 1.76, 4.12], [0.51, 5.71, 10.37], [2.38, 0.28, 5.99], [3.66, 2.15, 0.64], [4.75, 4.13, 3.07], [10.63, 4.1, 2.07], [6.96, 5.33, 7.94], [3.63, 9.06, 7.84], [3.21, 8.57, 4.91], [4.23, 0.83, 8.22], [6.68, 0.11, 8.82], [0.53, 9.59, 3.8], [8.5, 4.79, 10.1], [5.39, 5.37, 0.35], [4.64, 7.18, 2.35], [8.87, 7.9, 8.81], [2.62, 4.17, 9.61], [3.27, 10.11, 2.68], [1.87, 2.11, 2.58], [7.39, 2.57, 2.17], [2.0, 2.2, 7.87], [6.2, 0.26, 1.25], [8.18, 1.85, 10.38], [3.08, 5.88, 5.06], [5.57, 10.01, 6.1], [5.95, 6.76, 5.78], [1.29, 3.48, 4.94], [9.58, 0.38, 8.57], [8.09, 2.46, 7.52], [7.87, 7.8, 3.87], [6.93, 5.61, 2.82]], "Zn": [[7.52, 9.12, 9.84], [3.11, 7.07, 3.57], [8.64, 1.98, 5.8], [9.76, 9.32, 7.72], [8.57, 4.24, 8.03], [7.65, 7.21, 1.94], [6.62, 4.34, 9.9], [3.7, 1.42, 2.39], [9.6, 9.22, 1.89], [0.76, 4.05, 8.98], [0.74, 2.46, 6.53], [2.49, 5.92, 10.38], [9.46, 6.58, 10.04]], "Zr": [[4.09, 10.35, 4.79], [2.01, 3.28, 0.93], [0.55, 6.1, 1.94], [6.42, 2.96, 3.86], [10.5, 0.57, 10.42], [5.06, 9.12, 1.64], [7.27, 9.88, 4.6]]}}, "density": {"method": "The volume that VASP's r²SCAN+rVV10 gave after the learned potential's quench.", "known_error": "It was 4% from the measured density (root mean square) in 45 oxide glasses and dense films.", "g_per_cm3": 5.28}, "thermal_conductivity": {"method": "Calculated by the harmonic theory of Allen and Feldman, in r²SCAN+rVV10 without spin, by our plane-wave PAW DFT code. That relaxed the cell's atoms again at its volume, to 0.003 eV/Å, and found its force constants by perturbation theory, at 500 eV and Γ. They were interpolated to 4×4×4 wavevectors, with the long-ranged forces of the Born charges. A mode's diffusivity sums its couplings to the others by the heat flux, and we gave that sum's delta function a Gaussian's standard deviation of 1.2 meV, which is four spacings of the lower half of the modes. The modes have Bose–Einstein statistics, and the structure is frozen at every temperature. Anharmonicity, the long free paths of sound waves, any electrons' heat and a film's interfaces are left out.", "known_error": "It usually reads low, and it failed its check on films. For about 55 bulk oxide glasses at room temperature, it gave a median 0.8 of the measured value, and 0.65 to 1.1 for eight in ten. About a quarter of those were measured as diffusivities, which we multiplied by our own heat capacities. For 19 oxide and nitride films the median was 0.8 too, but that range was 0.5 to 1.6, and it predicted the changes between one laboratory's films no better than assuming none. In–Zn and In–Ga–Zn oxides read 0.45 to 0.75, and no oxide of Hf or Zr could be checked. Other temperatures are nearly unchecked, and the cold values can be much lower still, as Si₃N₄'s was at 100 K.", "at_300_k_w_per_m_k": 0.801, "along_x_y_and_z_at_300_k_w_per_m_k": [0.764, 0.784, 0.857], "by_temperature_w_per_m_k": {"100 K": 0.408, "150 K": 0.557, "200 K": 0.667, "250 K": 0.745, "300 K": 0.801, "400 K": 0.871, "500 K": 0.91, "600 K": 0.933}}, "dielectric_response": {"method": "Perturbation theory in r²SCAN+rVV10 by our DFT code, on a shifted 2×2×2 mesh, with the ions' part from the harmonic modes at Γ. One soft mode can dominate that part in a cell.", "known_error": "These weren't themselves checked against measurements. In 356 oxide cells both constants were a median 2% above those of a method in VASP, whose static constant erred by about 25% against measured oxides. That one was 1.6 to 1.8 times too high for five of nine films with much La or Zr, and only 0.4 to 0.6 of the four highest measured constants, those of Nb₂O₅, SrTa₂O₆, LaLuO₃ and a bismuth borate.", "electronic_dielectric_constant": 3.88, "static_dielectric_constant": 14.6, "mean_born_charges_e": {"Al": 2.88, "In": 3.22, "O": -2.14, "Zn": 2.07, "Zr": 4.89}}, "run_times": ["r²SCAN+rVV10 relaxation, perturbation theory with a field and Allen–Feldman sums in our DFT code (97 atoms): 542 s on 16 vCPUs (AMD EPYC)."]}